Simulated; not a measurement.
{"formula": "SrAg2Sn2", "space_group": "I4/mmm", "property": "vacancy", "of": {"defect": "Sn vacancy", "charge": 0}, "method": {"name": "r²SCAN supercell, relaxed in a fixed cell", "program": "dft", "known_error": "In 25 pure metals the vacancy's energy was 0.3 eV from the measured one on average and up to 1.1 eV off; no alloy or metallic compound was checked, and of magnetic compounds only two oxides, whose O vacancies were 0.3 and 0.9 eV too high."}, "notes": ["It is in a supercell of 50 atoms that repeats every 10.5 Å.", "In the compound the chemical potential of Sn is at most its element's, and wherever it is lower, the vacancy costs less by as much.", "The values leave out spin–orbit coupling."], "values": {"formation_energy_with_its_atom_put_in_its_element_eV": 1.28, "the_same_with_no_atom_moved_eV": 1.68, "element_as": "grey Sn (space group Fd-3m)", "change_of_net_moment_muB": 0.0}, "structure": {"cell": {"a": 4.697, "c": 11.631}, "sites": [["Sr", "2a", 0, 0, 0], ["Ag", "4d", 0, 0.5, 0.25], ["Sn", "4e", 0, 0, 0.3787]], "relaxed_in": "r²SCAN", "starting_structure": "a measured one from the Crystallography Open Database"}, "ground_state": {"method": "r²SCAN", "program": "dft", "energy_above_hull_meV_per_atom": 0, "magnetic_order": "none"}, "notes_on_the_results": {"notes": ["Relaxing moves the nearest atoms: 4 Ag by 0.21 to 0.31 Å inwards; 1 Sn by 0.48 Å inwards. The distances that shorten by 0.4 Å or more, to under 3.6 Å, are 3 Ag–Ag from 3.32 to 2.91 Å.", "One Sr lies 7.6 Å away, about as far as the supercell reaches, yet its bond to one Ag, which is 4.9 Å from the defect, goes from 3.74 to 3.96 Å. So the distortion may be that of the defect and its copies together, and a lone one's may differ. A learned potential (PET-OMat) gave DFT its first guess. It also pushed the atoms around this vacancy to look for other minima, and the lowest that it reached in that way led DFT to a higher form. From the undistorted crystal, DFT reached the same energy. Also relaxed: the same site from a pushed guess, 0.03 eV higher (its largest move is Ag's 1.36 Å and its shortest new contact is Ag–Ag at 2.85 Å)."]}, "run_times": {"this_property": ["The learned potential PET-OMat, relaxations of a supercell with a vacancy (49 atoms, 1 defect position): 58 s on 16 vCPUs (AMD EPYC).", "r²SCAN relaxation in a fixed cell, 4 runs (12 k-points): from 56 s (50 atoms, 6 steps) to 68 s (49 atoms, 6 steps) on 16 vCPUs (AMD EPYC), summing to 4.1 min.", "r²SCAN single point, 11 runs: from 31 s (5 atoms, 1,200 k-points) to 5.5 min (49 atoms, 120 k-points) on 16 vCPUs (AMD EPYC), summing to 24 min.", "r²SCAN single point (5 atoms, 120 k-points): 17 s on 4 vCPUs (AMD EPYC).", "Together these used 7.8 vCPU-hours.", "Its runs, timed or not, include those on the perfect crystal, but not any shared ones behind its element's energy."]}}